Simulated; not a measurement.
{"formula": "Cs3ErSc2Te6", "space_group": "C2/m", "property": "orbital make-up of the electronic states", "method": {"name": "r²SCAN+rVV10, with Löwdin's projections of the states", "program": "our DFT code", "known_error": "In our tests on 61 crystals, our DFT code and VASP agreed within 0.05 eV on a centre and 1 point on a share nine times in ten, but another choice of orbitals often changes a share by 10 to 60% of itself, and typically moves a centre by 0.1 eV, or by 0.3 for an early metal's d and 0.7 for a metal's p."}, "notes": ["Our DFT code projects the states on free atoms' orbitals, made orthogonal by Löwdin's method, and our own script averages over energy, so counts and shares are approximate.", "A shell's centre is the mean energy of the middle 80% of its filled states, over all its element's atoms, and its marks are the means around their 10% and 90% points. Its count includes its share of the bonds, so a formally empty shell has one too.", "Energies are from the valence-band top, and states are counted down to −17 eV. A shell may have gaps between its marks, so its centre is a mean and needn't be a level. Weight in a distant band can pull a mark far out, and the centre too.", "The shares of the highest filled and the lowest empty state are means over any states that are degenerate with them. Those within 0.3 eV can differ, since a flatter band nearby can outweigh that state.", "The rest of the states lies in shells that aren't named, such as most elements' outer s, or in no orbital, as between the atoms. Most metals' empty p shells aren't projected on, so their neighbours' counts and shares take in part of that weight.", "The empty d shell of Cs isn't projected on, so the other atoms' shares take in part of that weight.", "The d shells of Er and Sc are wide enough to take in part of the neighbours' states, so their weight in the filled states can be too high.", "These states are calculated without spin–orbit coupling, which would split Cs 5p and Te 5p.", "The remaining notes are on the crystal's structure and ground state.", "Er is calculated as trivalent, with its 4f electrons held in the core, so their moment and levels are left out. Its PAW file is pslibrary's, regenerated with an added f projector that was set by agreement with VASP.", "The gap in r²SCAN+rVV10 is typically 20 to 30% too narrow, by our tests.", "With spin–orbit coupling a gap in r²SCAN+rVV10 is usually too narrow, so it needn't be nearer the real one than the gap without.", "The ground state's values with spin–orbit coupling are our DFT code's without it, plus the changes that VASP finds in r²SCAN, since our DFT code can't add it with our PAW files that hold 4f electrons in the core."], "caution": "The crystal's structure or ground state is in some doubt; see the notes after the results.", "structure": {"cell": {"a": 7.56, "b": 13.093, "c": 9.162, "beta": 105.97}, "sites": [["Cs", "2a", 0, 0, 0], ["Cs", "4g", 0, 0.3368, 0], ["Er", "2d", 0, 0.5, 0.5], ["Sc", "4h", 0, 0.167, 0.5], ["Te", "4i", 0.2188, 0, 0.6835], ["Te", "8j", 0.2328, 0.3289, 0.6851]], "relaxed_in": "r²SCAN+rVV10", "starting_structure": "a calculated one from the Alexandria database"}, "values": {"filled_shells": {"Cs 5p": {"electrons_per_atom": 6.0, "centre_eV": -9.08, "lower_mark_eV": -9.7, "upper_mark_eV": -8.8}, "Er 5d": {"electrons_per_atom": 1.9, "centre_eV": null, "lower_mark_eV": null, "upper_mark_eV": -1.2}, "Sc 3d": {"electrons_per_atom": 1.6, "centre_eV": null, "lower_mark_eV": null, "upper_mark_eV": -1.1}, "Te 5s": {"electrons_per_atom": 1.8, "centre_eV": -10.43, "lower_mark_eV": -10.9, "upper_mark_eV": -9.1}, "Te 5p": {"electrons_per_atom": 4.9, "centre_eV": -1.9, "lower_mark_eV": -3.2, "upper_mark_eV": -0.8}}, "shares_within_0.3_eV_of_the_valence_band_top_percent": {"Te 5p": 93, "Sc 3d": 3, "Er 5d": 1, "the rest": 2}, "shares_within_0.3_eV_of_the_conduction_band_bottom_percent": {"Sc 3d": 61, "Er 5d": 15, "Te 5p": 5, "the rest": 19}, "shares_of_the_highest_filled_state_percent": {"Te 5p": 98, "the rest": 2}, "shares_of_the_lowest_empty_state_percent": {"Sc 3d": 55, "Er 5d": 18, "Te 5p": 3, "the rest": 24}}, "ground_state": {"method": "r²SCAN+rVV10", "program": "our DFT code", "energy_above_hull_meV_per_atom": 4, "magnetic_order_without_4f_moments": "none"}, "notes_on_the_results": {"notes": ["Part of Er 5d lies far down, among the s bands, which pull its lower mark down to −9.7 eV, and can pull its centre too, which comes out at −2.76 eV, so neither is given as a value.", "Part of Sc 3d lies far down, among the s bands, which pull its lower mark down to −6.2 eV, and can pull its centre too, which comes out at −1.94 eV, so neither is given as a value.", "The highest energy at which Cs 5p holds most of the states is −8.62 eV, and the next band begins 4.85 eV above that.", "The remaining notes are on the crystal's structure and ground state.", "The ground state's band edges weren't searched for again with spin–orbit coupling, so its gap with that may be too wide."]}, "run_times": {"this_property": ["Our DFT code, r²SCAN+rVV10 single point with density of states (12 atoms, 48 k-points, 567-point k-mesh for the density of states): 76 s on 16 vCPUs (Intel Xeon)."]}}